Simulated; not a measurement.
{"formula": "BaCa6O(PO4)4", "space_group": "R-3m", "property": "surface energy and band edges", "of": {"face": "(0 1 -1 2)", "terminations": ["BaO, with 2 O at 0.61 Å beneath it as cut", "2 O, with Ca at 0.40 Å beneath it as cut"]}, "method": {"name": "r²SCAN on a slab, with HSE06 for the band edges that are marked so", "program": "dft", "known_error": "In our tests on ten faces, ionisation energies were on average 0.4 eV off in HSE06 and 0.8 in r²SCAN, and up to 1.1 and 1.7 too low (MgO), and seven faces' affinities 0.3 and 0.4 eV off on average, and up to 0.9 and 1.2; the surface energy is untested."}, "notes": ["The band edges are the crystal's own, and leave out the face's states in the gap, which either side may hold.", "The cut breaks 13.6 Ca–O (2.38 to 2.49 Å) and 9.1 Ba–O (2.82 to 3.22 Å) bonds per nm², for the two new faces together.", "The slab's two sides differ, so its energy and stress are their means, and any pair of numbers is in the order of the terminations.", "The slab is bare and stoichiometric. A learned potential (PET-OMat) chose its cut and starting positions, from which r²SCAN relaxed it, with its middle held. A reconstruction may have been missed.", "The remaining notes are on the crystal's structure and ground state.", "A measured crystal that otherwise matches it is reported with a distortion to a lower symmetry, which the calculated one lacks.", "The gap in r²SCAN is typically 20 to 30% too narrow, by our tests."], "caution": "Some of these results are doubtful; see the notes after them.", "values": {"mean_surface_energy_J_per_m2": 0.89, "ionisation_energy_eV": [4.7, 5.15], "electron_affinity_eV": [-0.29, 0.16], "ionisation_energy_hse06_eV": [5.46, 5.9], "electron_affinity_hse06_eV": [-0.6, -0.16], "filled_surface_states_above_valence_top_eV": 0.84, "empty_surface_states_below_conduction_bottom_eV": 1.06, "mean_tensile_surface_stress_averaged_over_directions_N_per_m": -0.3, "outer_atoms_move_out_from_slab_middle_A": [{"Ba": -0.5, "O": -0.5}, {"O": {"least": -0.18, "greatest": -0.03}}]}, "structure": {"cell": {"a": 7.094, "c": 25.054}, "sites": [["Ba", "3a", 0, 0, 0], ["Ca", "18h", 0.1553, 0.8447, 0.4361], ["P", "6c", 0, 0, 0.1334], ["P", "6c", 0, 0, 0.317], ["O", "3b", 0, 0, 0.5], ["O", "6c", 0, 0, 0.1951], ["O", "6c", 0, 0, 0.3792], ["O", "18h", 0.1174, 0.8826, 0.7048], ["O", "18h", 0.1187, 0.8813, 0.1146]], "relaxed_in": "r²SCAN", "starting_structure": "a measured one from the Crystallography Open Database", "slab": {"atoms": 84, "thickness_A": 16.5, "surface_cell": {"a": 7.09, "b": 9.3, "gamma": 90.0}}}, "ground_state": {"method": "r²SCAN", "program": "dft", "energy_above_hull_meV_per_atom": 0, "magnetic_order": "none"}, "notes_on_the_results": {"notes": ["The lowest of the face's empty states lies only 0.77 eV under the lower of the two vacuum levels. If it's on that side, it may reach well outside the face.", "The surface stress isn't converged with thickness: a thinner slab gives 0.0 N/m.", "Another cut of this face gives 0.86 J/m².", "The remaining notes are on the crystal's structure and ground state.", "The crystal's relaxation began in space group C2/m with 28 atoms in the primitive cell, and ended within 0.03 Å of the higher symmetry of space group R-3m."]}, "run_times": {"this_property": ["The learned potential PET-OMat, first guess at the structure, which DFT may not use (28 atoms): 9 s on 4 vCPUs (AMD EPYC).", "The learned potential PET-OMat, screening and relaxations of candidate slabs, 5 runs: from 3.6 min (at most 128 atoms, 1 face) to 27 min (at most 128 atoms, 12 faces) on 16 vCPUs, summing to 55 min.", "r²SCAN relaxation in a fixed cell, 8 runs (cell with vacuum): from 36 s (56 atoms, 6 k-points, 6 steps) to 2.6 min (168 atoms, 4 k-points, 7 steps) on 16 vCPUs (AMD EPYC), summing to 11 min.", "r²SCAN single point, 17 runs: from 15 s (56 atoms, 30 k-points) to 4.1 min (84 atoms, 48 k-points, cell with vacuum) on 16 vCPUs (AMD EPYC), summing to 17 min.", "r²SCAN single point, 4 runs (28 atoms): from 17 s (36 k-points) to 24 s (42 k-points) on 4 vCPUs (AMD EPYC), summing to 86 s.", "r²SCAN single point with band energies, 4 runs (cell with vacuum): from 1.7 min (84 atoms, 9 k-points, bands at 17 k-points) to 6.5 min (168 atoms, 6 k-points, bands at 14 k-points) on 16 vCPUs (AMD EPYC), summing to 14 min.", "r²SCAN single point with band energies, 2 runs (28 atoms, bands at 1 k-point): 10 s (16 k-points) and 11 s (3×3×3 k-mesh) on 4 vCPUs (AMD EPYC).", "HSE06 single point with band energies (28 atoms, 16 k-points, bands at 1 k-point): 27 s on 16 vCPUs (AMD EPYC).", "HSE06 single point, 4 runs (cell with vacuum): from 59 s (56 atoms, 4 k-points) to 2.5 min (84 atoms, 4 k-points) on 16 vCPUs (AMD EPYC), summing to 7.6 min.", "Together these used 28 vCPU-hours.", "These runs were for 5 cuts of its faces together."]}}